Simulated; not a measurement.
{"formula": "CrP3O9", "space_group": "Cc", "property": "surface energy and band edges", "of": {"face": "(1 1 0)", "terminations": ["O, with half a plane of O at 0.70 Å, O (out of PO2) at 1.08 Å, PO at 1.32 Å, O (out of CrO2) at 1.46 Å, P at 1.67 Å, PO3 (out of PO4) at 2.11 Å and Cr at 2.76 Å beneath it as cut", "O, with O (out of PO4) at 0.39 Å, O at 0.93 Å, CrO (out of CrO2) at 1.04 Å, P at 1.29 Å, PO (out of PO2) at 1.45 Å, half a plane of O at 1.75 Å, P at 2.02 Å, 2 O at 2.13 Å and CrO at 2.72 Å beneath it as cut"]}, "method": {"name": "r²SCAN+U (U = 1 eV on Cr) on a slab", "program": "dft"}, "notes": ["The cut isn't flat, but goes round some atoms.", "The cut breaks 8.9 Cr–O (1.96 to 1.98 Å) bonds per nm², for the two new faces together.", "The slab's two sides differ, so its energy and stress are their means, and any pair of numbers is in the order of the terminations.", "With a U, the d or f electrons at a face may have several states, and no other was sought.", "The slab is bare and stoichiometric. A learned potential (PET-OMat) chose its cut.", "The remaining notes are on the crystal's structure and ground state.", "In our tests on oxides, the gap in r²SCAN with a U missed measured ones by 0.5 eV on average, and was about as often too wide as too narrow.", "r²SCAN+U can choose the wrong magnetic order, or give one to a crystal that really has none."], "caution": "Some of these results are doubtful; see the notes after them.", "structure": {"cell": {"a": 13.08, "b": 19.025, "c": 9.369, "beta": 126.97}, "sites": [["Cr", "4a", 0, 0.0794, 0], ["Cr", "4a", 0.0024, 0.4113, 0.0038], ["Cr", "4a", 0.4802, 0.2557, 0.9676], ["P", "4a", 0.1258, 0.1956, 0.3032], ["P", "4a", 0.128, 0.1362, 0.8104], ["P", "4a", 0.1434, 0.4735, 0.8365], ["P", "4a", 0.2245, 0.3537, 0.7101], ["P", "4a", 0.2514, 0.3149, 0.2553], ["P", "4a", 0.266, 0.9814, 0.2751], ["P", "4a", 0.3494, 0.1377, 0.6566], ["P", "4a", 0.3534, 0.1979, 0.1559], ["P", "4a", 0.3663, 0.4684, 0.6804], ["O", "4a", 0.0125, 0.2113, 0.299], ["O", "4a", 0.0252, 0.1098, 0.8206], ["O", "4a", 0.0451, 0.4658, 0.8678], ["O", "4a", 0.088, 0.1694, 0.6402], ["O", "4a", 0.0974, 0.1635, 0.1375], ["O", "4a", 0.1281, 0.3068, 0.5621], ["O", "4a", 0.1268, 0.4677, 0.2195], ["O", "4a", 0.1338, 0.3385, 0.0795], ["O", "4a", 0.1512, 0.4013, 0.7602], ["O", "4a", 0.1546, 0.0188, 0.1193], ["O", "4a", 0.2151, 0.2625, 0.3522], ["O", "4a", 0.2166, 0.1445, 0.4654], ["O", "4a", 0.2171, 0.1898, 0.9687], ["O", "4a", 0.2257, 0.0747, 0.8582], ["O", "4a", 0.2678, 0.4057, 0.6216], ["O", "4a", 0.2816, 0.4767, 0.0234], ["O", "4a", 0.3332, 0.0616, 0.7076], ["O", "4a", 0.3356, 0.2704, 0.2199], ["O", "4a", 0.3375, 0.3224, 0.8779], ["O", "4a", 0.3386, 0.3685, 0.3894], ["O", "4a", 0.3572, 0.1892, 0.7827], ["O", "4a", 0.3676, 0.0222, 0.435], ["O", "4a", 0.3749, 0.1412, 0.2804], ["O", "4a", 0.3999, 0.4976, 0.8514], ["O", "4a", 0.455, 0.2096, 0.1322], ["O", "4a", 0.4567, 0.1388, 0.6421], ["O", "4a", 0.4769, 0.4473, 0.6819]], "relaxed_in": "r²SCAN+U (U = 1 eV on Cr)", "starting_structure": "a measured one from the Crystallography Open Database", "slab": {"atoms": 234, "thickness_A": 27.5, "surface_cell": {"a": 9.37, "b": 11.54, "gamma": 70.1}}}, "values": {"mean_surface_energy_J_per_m2": null, "ionisation_energy_eV": null, "electron_affinity_eV": null}, "ground_state": {"method": "r²SCAN+U", "program": "dft", "energy_above_hull_meV_per_atom": 0, "magnetic_order": "ferromagnetic", "kind_of_order_is_decided_in_this_method": false}, "notes_on_the_results": {"notes": ["As cut, the slab has an electric field inside, from a polar cut or from charge that passes between its sides, and it wasn't relaxed. Another termination of this face needn't have one. Such a field tilts a slab's levels, and makes its energy depend on its thickness. So its figures are unreliable, and none is given as a value.", "The remaining notes are on the crystal's structure and ground state.", "The magnetic order is undecided, since the lowest states are too close to rank with confidence.", "The gap depends on the order: in r²SCAN+U and on the same k-points, another state, with opposed spins and no net moment, has a gap that is 0.13 eV wider."], "on_the_method": {"known_error": "None applies, since it gives no value."}}, "run_times": {"this_property": ["The learned potential PET-OMat, first guess at the structure, which DFT may not use (78 atoms): 46 s on 4 vCPUs (AMD EPYC).", "The learned potential PET-OMat, screening and relaxations of candidate slabs, 8 runs: from 10 s (at most 96 atoms) to 18 min (at most 200 atoms, 10 faces) on 16 vCPUs, summing to 36 min.", "r²SCAN+U single point, 13 runs (spin-polarised): from 29 s (78 atoms, 12 k-points) to 29 min (234 atoms, 6 k-points, cell with vacuum) on 16 vCPUs, summing to 1.9 h.", "r²SCAN+U single point, 9 runs (spin-polarised): from 9.3 min (78 atoms, 252 k-points) to 58 min (234 atoms, 30 k-points, cell with vacuum) on 32 vCPUs, summing to 4.1 h.", "r²SCAN+U relaxation in a fixed cell, 6 runs (spin-polarised, cell with vacuum): from 4.0 min (156 atoms, 4 k-points, 11 steps) to 31 min (234 atoms, 6 k-points, 15 steps) on 16 vCPUs, summing to 79 min.", "r²SCAN+U relaxation in a fixed cell (234 atoms, 16 k-points, spin-polarised, cell with vacuum, 23 steps): 41 min on 32 vCPUs (AMD EPYC).", "r²SCAN+U single point with band energies (234 atoms, 36 k-points, bands at 14 k-points, spin-polarised, cell with vacuum): 59 min on 32 vCPUs (Intel Xeon).", "r²SCAN+U single point with band energies, 3 runs (spin-polarised): from 21 s (78 atoms, 6 k-points, bands at 1 k-point) to 13 min (234 atoms, 9 k-points, bands at 14 k-points, cell with vacuum) on 16 vCPUs (AMD EPYC), summing to 14 min.", "HSE06 single point with band energies (78 atoms, 6 k-points, bands at 1 k-point, spin-polarised): 1.8 min on 32 vCPUs (Intel Xeon).", "HSE06 single point (156 atoms, 4 k-points, spin-polarised, cell with vacuum): 13 min on 16 vCPUs (AMD EPYC).", "Together these used 254 vCPU-hours.", "These runs were for 5 cuts of its faces together."]}}